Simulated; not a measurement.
{"formula": "Cu5SiSb", "space_group": "P4/mmm", "property": "plasma frequency and Fermi velocity", "method": {"name": "r²SCAN", "program": "The DFT code and BoltzTraP2 26.3.1", "known_error": "In our tests on 28 metals, its plasma frequencies missed the measured ones by 13% in the median and were mostly too high, most of all in the magnets Fe and FeSn, at 1.7 and 2.6 times the measured."}, "notes": ["BoltzTraP2 interpolated the bands from 196 irreducible k-points. The sums over the Fermi surface are at 300 K, without spin–orbit coupling. The plasma frequency is Drude's, unscreened. All electrons are taken to have one mean free path λ, which isn't calculated. Correlations that make electrons heavier are left out."], "values": {"plasma_frequency_eV": 6.71, "rms_fermi_velocity_1e5_m_per_s": 10.4, "resistivity_times_mean_free_path_1e-16_ohm_m2": 11.5, "lowest_plasma_frequency_eV": 5.01, "highest_plasma_frequency_eV": 7.42, "resistivity_times_mean_free_path_along_best_axis_1e-16_ohm_m2": 9.5, "resistivity_times_mean_free_path_along_worst_axis_1e-16_ohm_m2": 19.9}, "structure": {"cell": {"a": 4.028, "c": 6.073}, "sites": [["Cu", "1a", 0, 0, 0], ["Cu", "4i", 0, 0.5, 0.2928], ["Si", "1b", 0, 0, 0.5], ["Sb", "1c", 0.5, 0.5, 0]], "relaxed_in": "r²SCAN", "starting_structure": "a calculated one from the Alexandria database"}, "ground_state": {"method": "r²SCAN", "program": "dft", "energy_above_hull_meV_per_atom": 101, "magnetic_order": "none"}, "notes_on_the_results": {"notes": ["The plasma frequency is 7.42 eV in the ab plane and 5.01 along c, with a root mean square of 6.71. On their own k-mesh, these sums have 0.23 states per eV and atom at the Fermi level.", "The resistivity times λ is 9.50 × 10⁻¹⁶ Ω m² in the ab plane and 19.9 along c, with a harmonic mean of 11.5."]}, "run_times": {"this_property": ["r²SCAN single point with band energies, 2 runs (7 atoms, 490 k-points): 15 s (bands at 84 k-points) and 30 s (bands at 196 k-points) on 4 vCPUs (Intel Xeon).", "r²SCAN single point with band energies (7 atoms, 490 k-points, bands at 320 k-points): 7 s on 16 vCPUs (AMD EPYC).", "BoltzTraP2, band interpolation and Boltzmann transport, 2 runs (7 atoms, 4 bands): 14 s (84 irreducible k-points) and 14 s (196 irreducible k-points) on 4 vCPUs (AMD EPYC).", "Together these used 6.7 vCPU-minutes."]}}